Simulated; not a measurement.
{"formula": "SrZr4(PO4)6", "space_group": "R-3", "property": "point defect", "of": {"defect": "Cl on O's site", "site": ["O", "18f", 0.0568, 0.2201, 0.4029]}, "method": {"name": "r²SCAN supercell at one k-point, searched from several starting structures in PBEsol, relaxed in VASP, given its energies by single points in our DFT code, corrected for its size, and set against HSE06's band edges", "program": "VASP 6.6.1 for the supercells' structures, with our DFT code for their energies, our DFT code for the band edges and the permittivity, and pydefect 0.10.1 for the correction", "known_error": "Twenty donors' levels were 0.15 eV from measured ones on average, but the seven deeper than 0.1 eV were 0.4 off and the worst 1.4; formation energies were 0.5 eV off for Schottky and Frenkel pairs, nearly all in halides, and a like calculation of neutral oxygen vacancies was 0.8 eV off. All those tests but the oxygen vacancies' had VASP's energies for the supercells, and not our DFT code's. The cells weren't relaxed again in our DFT code, which would usually change the energies only slightly."}, "notes": ["The remaining notes are on the crystal's structure and ground state.", "The gap in r²SCAN is typically 20 to 30% too narrow, by our tests."], "caution": "Some of these results are doubtful; see the notes after them.", "structure": {"cell": {"a": 8.738, "c": 23.458}, "sites": [["Sr", "3a", 0, 0, 0], ["Zr", "6c", 0, 0, 0.1496], ["Zr", "6c", 0, 0, 0.3559], ["P", "18f", 0.0083, 0.2907, 0.7476], ["O", "18f", 0.0025, 0.1822, 0.0881], ["O", "18f", 0.0035, 0.8086, 0.1972], ["O", "18f", 0.0568, 0.2201, 0.4029], ["O", "18f", 0.0652, 0.2187, 0.6975]], "relaxed_in": "r²SCAN", "starting_structure": "a calculated one from the Materials Project"}, "values": {"host_band_gap_eV": 6.41, "stable_charges": [1, -1], "transition_levels": [{"charges": "+1/-1", "above_valence_band_eV": 4.25, "below_conduction_band_eV": 2.17}], "formation_energy_with_fermi_level_at_valence_band_top_eV": {"+1": -2.27, "0": 2.62, "-1": 6.22}, "formation_energy_with_fermi_level_in_mid_gap_eV": 0.94, "growth_for_these_energies": {"favours_the_defect": "most", "chemical_potentials_from_elements_at_0_K_eV": {"Cl": -1.63, "O": -3.41}, "in_equilibrium_with": ["elemental P", "solid ZrP₂O₇ (structure by analogy)", "solid Zr₂O(PO₄)₂ from the Materials Project", "solid SrCl₂ from the Materials Project"]}}, "ground_state": {"method": "r²SCAN", "program": "our DFT code", "energy_above_hull_meV_per_atom": 0, "magnetic_order": "none"}, "notes_on_the_results": {"notes": ["Charges from +1 to −1 were calculated, in a supercell of 105 atoms whose images lie 9.3 Å apart. There, at one mean-value k-point, away from Γ, VASP relaxed 13 defect structures with PBEsol, and then, with r²SCAN, the best at each charge that the defect held. A relaxation stops, often at its first step in the second functional, once it is predicted to gain under 4 meV more in the first or 8 meV in the second, and that gain is counted. One that runs out of steps may have up to 50 meV left. The size correction (after Kumagai and Oba) uses a static permittivity of 8.9 to 11.9 by axis. Of three sites it is on the one that is lowest at a charge of +1, by 0.02 and 0.28 eV in PBEsol. Its other charges were started only there, and on another site its levels may differ. Of the four sites that O has, only three were calculated.", "Aligned by the mean electrostatic potential, HSE06's valence-band top lies 0.81 eV below r²SCAN's, and its conduction-band bottom 0.39 eV above r²SCAN's, whose gap is 5.21 eV with the supercell's settings. Unless it is said below, a deep level stays put while those edges move, so its depth changes by that edge's shift.", "The formation energies and levels are from single points in our DFT code with r²SCAN, at the same k-point, on the structures that VASP relaxed: the perfect cell's and the defect's at charges of +1, 0 and −1. The elements' energies are our DFT code's too, as the chemical potentials are. The structures, the spins and the orbitals that decide which states count are VASP's. So are r²SCAN's own gap and band edges above.", "The level (+1/−1) takes more than one electron at once (negative U), and there the charge 0 lies 0.64 eV higher.", "At a charge of +1, it has 1 P at 2.08 Å and 1 Zr at 2.72 Å, where O had 1 P at 1.52 Å and 1 Zr at 2.05 Å, and lies 0.8 Å off the site. At a charge of −1, it has 1 Zr at 2.48 Å and 2 O at 2.85 to 2.95 Å, where O had 1 P at 1.52 Å, 1 Zr at 2.05 Å and 2 O at 2.99 Å (of which 1 P is now 3.05 Å away), and lies 2.1 Å off the site.", "Cl₂ and O₂ are taken as no richer than at 1000 K and 1 bar, and all else is at 0 K. With the Fermi level less than 2.27 eV above the valence-band top, or less than 0.19 eV below the conduction-band bottom, its energy is below zero, so it would form until it had pushed the Fermi level back. The supercell's shape and volume were held, and the strain around this Cl reaches its images, so the formation energies may be too high or too low.", "At a charge of −1 it has moved so far that it is really an interstitial beside a vacancy. Only the nearest neighbours are listed, so longer bonds may be left out. HSE06 often makes so wide a gap too narrow, by a few tenths of an eV or, in the widest, by over 2 eV, so levels may lie further from one edge or both than is given, and one just inside the true gap may be missed. The edges' error also passes into the formation energies of charged states, and of those with a shallow or localised carrier."]}, "run_times": {"this_property": ["Our DFT code, r²SCAN single point (35 atoms, 25 k-points): 13 s on 4 vCPUs (AMD EPYC).", "Our DFT code, HSE06 single point with band energies (35 atoms, 16 k-points, bands at 1 k-point): 96 s on 16 vCPUs (AMD EPYC).", "Our DFT code, r²SCAN single point with band energies (35 atoms, 50 k-points, bands at 4 k-points): 13 s on 16 vCPUs (AMD EPYC).", "Our DFT code, r²SCAN DFPT Γ-point phonons, permittivity and Born charges with their ground state (35 atoms, 25 k-points, further k-points of its own for the field's response): 83 s on 16 vCPUs (AMD EPYC).", "pydefect, finite-size charge corrections, 12 runs: 2 to 4 s each on 4 vCPUs (AMD EPYC), summing to 39 s.", "Our DFT code, r²SCAN single point, 4 runs (105 atoms, 1 k-point): from 34 s to 79 s (spin-polarised) on 4 vCPUs (Intel Xeon), summing to 3.3 min.", "Its runs, timed or not, include those on the perfect crystal, and any on an element, but not those behind its hull of competing phases."]}}